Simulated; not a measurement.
{"formula": "Sr2YPt4Ge3", "space_group": "P-4m2", "property": "optical response and colour of a metal", "method": {"name": "r²SCAN", "program": "dft", "known_error": "In our tests on 21 metals, its reflectance near 633 nm missed the measured one by 4 percentage points in the median, but by 19 to 28 in copper, TiN and AuAl₂, and in an earlier test by 38 in VN."}, "notes": ["The spectrum is that of independent particles, without local fields or spin–orbit coupling. The free electrons' damping isn't calculated, but taken as 0.1 eV. The transitions between bands are smeared by 0.1 eV, and their lifetimes, which would smooth peaks and dips, are left out.", "A reflectance is a flat surface's at normal incidence, and the colour is that of its mirror reflection in daylight. They and ε are means over polarisations. The film is free-standing and has that mean ε, and the sunlight is AM1.5G. The sphere is far smaller than the wavelength, and a value for a range is a mean over photon energy.", "The lowest plasmon is taken as the first energy at which ε₁ rises through zero with an ε₂ under 2, or under 5 if that zero is sharp. The strongest peak of energy loss can lie far higher. Over 8 eV ε₁ often grazes zero, so the plasmon can be many eV wide, and another zero could have counted. Its energy hasn't been tested against measurement."], "values": {"unscreened_plasma_energy_of_free_electrons_eV": 3.62, "least_unscreened_plasma_energy_over_polarisations_eV": 2.89, "polarisation_of_plasmon_and_onset": "across c", "lowest_plasmon_eV": 13.87, "interband_onset_eV": null, "reflectance_percent": {"450 nm": 43, "550 nm": 47, "633 nm": 43, "650 nm": 43}, "permittivity_at_633_nm": {"ε1": -1.8, "ε2": 9.9}, "interband_ε2": {"0.5 eV": 76, "0.75 eV": 38, "1 eV": 30, "1.25 eV": 21, "1.5 eV": 19, "2 eV": 9.7, "3 eV": 11, "5 eV": 6.8}, "plasmonic_quality_−ε1/ε2_at_633_nm": 0.18, "colour_CIELAB": {"L*": 73, "a*": -2, "b*": 4, "C*": 4}, "sunlight_absorbed_by_an_opaque_piece_percent": 45, "daylight_through_a_10_nm_film_percent": 42, "width_of_hyperbolic_range_eV": 0.0, "absorption_of_a_small_sphere_in_water_um2_per_um3": {"400 to 700 nm": 20, "700 to 1350 nm": 8.9}, "mean_interband_ε2_from_800_to_2500_nm": 33}, "structure": {"cell": {"a": 4.384, "c": 10.962}, "sites": [["Sr", "2g", 0, 0.5, 0.2693], ["Y", "1a", 0, 0, 0], ["Pt", "1c", 0.5, 0.5, 0.5], ["Pt", "1d", 0, 0, 0.5], ["Pt", "2g", 0, 0.5, 0.843], ["Ge", "1b", 0.5, 0.5, 0], ["Ge", "2g", 0, 0.5, 0.6177]], "relaxed_in": "r²SCAN", "starting_structure": "a calculated one from the Alexandria database"}, "ground_state": {"method": "r²SCAN", "program": "dft", "energy_above_hull_meV_per_atom": 109, "magnetic_order": "none"}, "notes_on_the_results": {"notes": ["The free electrons' plasma energy is 3.62 eV (3.9 across c and 2.9 along c). The plasmon is given for light polarised across c, where the crystal conducts best. That polarisation's ε₁ first rises through zero at 1.78 eV, but with an ε₂ of 7.1 that is too damped to count as a plasmon. The lowest zero that is sharp, or has little loss, is the plasmon at 13.87 eV.", "Up to 8 eV, the mean ε₂ of the transitions between bands has a local peak of 11 at 2.9 eV. For light polarised across c, the ε₂ of the transitions between bands is already over 1 at 0.3 eV, the lowest energy that is looked at, so no onset is given. A clear window, in which it stays under 1 just above the plasmon, is looked for only where the plasmon lies under 5 eV.", "At 633 nm, by axis, ε is 3.5 + 7.2i across c and −12 + 15i along c. Depending on the polarisation, it reflects 30% across c and 69% along c, a contrast of 38 points by the unrounded values.", "Between 0.5 and 5 eV, a small sphere of it in water absorbs with its most prominent peak at 1.76 eV, where its cross-section for each volume is 17 μm² per μm³ and ε is −0.55 + 7.3i for the polarisation that absorbs most. By 5 eV that cross-section has risen further, to 61. The sphere's plasmon needs ε₁ near −3.5 and a small ε₂.", "From 1.79 eV to 3.20 eV, ε₁ is negative for one polarisation and positive for another, and that is the widest of several such stretches. But to count as hyperbolic it has to be larger in size than ε₂ in both, and no such range is 0.05 eV wide. Within that stretch it comes nearest at 2.50 eV, where ε is 6.5 + 8.6i across c and −4.6 + 5.8i along c."]}, "run_times": {"this_property": ["r²SCAN single point with independent-particle optics (10 atoms, 294 k-points, 147-point k-mesh for the optics, 172 bands, k·p interpolation between the k-points): 72 s on 4 vCPUs (AMD EPYC)."]}}